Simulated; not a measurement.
{"series": "interstitial H in a stack of Al₀.₂₅Ga₀.₇₅N on GaN(0001), by its depth at interface 2, the N face, (000-1), of GaN against Al₀.₂₅Ga₀.₇₅N", "what_changes": "its depth, and with it the local bonds and strain, and the potential of any built-in field, which in a glass is an accident of this small cell", "about": "These values are gathered from the members' own records, and the series may have further members that aren't given here. A pair of members is compared in the methods that have both. The methods disagree on it if two put it in opposite orders, each by more than any stated margin, and it's otherwise too close to tell if one is within that margin. Signs are counted likewise. A percentage is null where the mean size is within the margin. Agreement between methods doesn't show that they're right.", "quantities": [{"quantity": "the formation energy of charge −1, in eV, with atoms exchanged with their elements and the Fermi level at the valence edge of GaN", "methods_and_checks": ["Plane-wave PAW DFT, with waves that fade out about a cutoff of 510 eV and end at 561, the one k-point (¼, ¼, ¼) and 0.01 eV of Gaussian smearing. The meta-GGA r²SCAN and the screened hybrid HSE06 each relaxed all the atoms, at a fixed lattice. Each cell is a periodic stack of 200 to 350 atoms or so, and a charge's images are corrected for in a model of layered dielectrics. Each charge has the lowest form that a search found near that site with the charge kept at the defect. Where a level lies outside the stack's gap, one of its charges is only metastable, and may lie several eV over a form that gives its carrier to the bands. A layer's band edges are calculated apart, in the same functional on a k-mesh, and lined up by the potential at its inner atoms. They are the bulk material's, and lack a thin layer's confinement, though a monolayer's are those of the lone sheet. A crystal's have r²SCAN's shift from spin–orbit coupling, which nothing else has, and a glass's lie in the tails of its bands. Against 10 measured levels of dangling bonds at Si and SiC under SiO₂, HSE06 was 0.58 eV off on average (28% of the gap). That failed our check, as it did no better between like cases than predicting no change. On Si its +1/0 levels were on average 0.31 eV too low (28%), and its 0/−1 levels 0.13 eV too high (12%). On SiC those of a C adatom over a second-layer C, which may not be the measured centre, were 2.01 eV too high (62%). Against 46 measured levels of main-group defects in bulk crystals, placed in the middle of such stacks' channels, HSE06 gave a value for 43, and was 0.13 eV off on average (7% of the gap). That missed our marks, but beat predicting no change between like cases. Against 24 measured levels of transition metals placed likewise, HSE06 was 0.18 eV off on average (13% of the gap). That passed our check. Against 7 measured valence offsets of heterojunctions, HSE06 was 0.12 eV off on average (23% of their size). That missed our marks, but beat predicting no change between like cases. HSE06's isotropic hyperfine couplings were a median of 22% from 9 measured ones. That missed our marks, but beat predicting no change between like cases."], "members": [{"member": "4.8 Å into the Al₀.₂₅Ga₀.₇₅N from interface 1, the Ga face, (0001), of GaN under Al₀.₂₅Ga₀.₇₅N (started beside N230)", "note": "Its own record counts from the other face of GaN, whose edge differs by -0.11 eV in HSE06.", "HSE06": 4.86, "HISS": 5.33, "r²SCAN": 4.25}, {"member": "5.4 Å into the Al₀.₂₅Ga₀.₇₅N from interface 2, the N face, (000-1), of GaN against Al₀.₂₅Ga₀.₇₅N (started beside N266)", "HSE06": 4.87, "HISS": 5.38, "r²SCAN": 4.26}, {"member": "0.3 Å into the Al₀.₂₅Ga₀.₇₅N from interface 2, the N face, (000-1), of GaN against Al₀.₂₅Ga₀.₇₅N (started beside N294)", "HSE06": 4.88, "HISS": 5.36, "r²SCAN": 4.28}, {"member": "0.3 Å into the Al₀.₂₅Ga₀.₇₅N from interface 2, the N face, (000-1), of GaN against Al₀.₂₅Ga₀.₇₅N (started beside N3)", "HSE06": 4.88, "HISS": 5.36, "r²SCAN": 4.29}, {"member": "2.3 Å into the GaN from interface 2, the N face, (000-1), of GaN against Al₀.₂₅Ga₀.₇₅N (started beside N39)", "HSE06": 5.02, "HISS": 5.52, "r²SCAN": 4.41}, {"member": "5.5 Å into the GaN from interface 1, the Ga face, (0001), of GaN under Al₀.₂₅Ga₀.₇₅N (started beside N67)", "HSE06": 5.04, "HISS": 5.55, "r²SCAN": 4.42}], "agreement": {"margin": 0.05, "all methods": {"on_each_member's_sign": {"agree": 6, "disagree": 0}, "on_each_pair's_order": {"agree": 8, "disagree": 0, "too_close_to_tell": 7}}, "HISS against HSE06": {"on_each_member's_sign": {"agree": 6, "disagree": 0}, "on_each_pair's_order": {"agree": 8, "disagree": 0, "too_close_to_tell": 7}, "mean_difference": 0.492, "mean_absolute_difference_as_percent_of_the_mean_size": 10.0, "mean_absolute_difference_in_changes_between_members_as_percent_of_their_mean_size": 23.0}, "r²SCAN against HSE06": {"on_each_member's_sign": {"agree": 6, "disagree": 0}, "on_each_pair's_order": {"agree": 8, "disagree": 0, "too_close_to_tell": 7}, "mean_difference": -0.607, "mean_absolute_difference_as_percent_of_the_mean_size": 12.3, "mean_absolute_difference_in_changes_between_members_as_percent_of_their_mean_size": 13.3}}}, {"quantity": "the level 0/−1, in eV over the valence edge of GaN", "methods_and_checks": ["Plane-wave PAW DFT, with waves that fade out about a cutoff of 510 eV and end at 561, the one k-point (¼, ¼, ¼) and 0.01 eV of Gaussian smearing. The meta-GGA r²SCAN and the screened hybrid HSE06 each relaxed all the atoms, at a fixed lattice. Each cell is a periodic stack of 200 to 350 atoms or so, and a charge's images are corrected for in a model of layered dielectrics. Each charge has the lowest form that a search found near that site with the charge kept at the defect. Where a level lies outside the stack's gap, one of its charges is only metastable, and may lie several eV over a form that gives its carrier to the bands. A layer's band edges are calculated apart, in the same functional on a k-mesh, and lined up by the potential at its inner atoms. They are the bulk material's, and lack a thin layer's confinement, though a monolayer's are those of the lone sheet. A crystal's have r²SCAN's shift from spin–orbit coupling, which nothing else has, and a glass's lie in the tails of its bands. Against 10 measured levels of dangling bonds at Si and SiC under SiO₂, HSE06 was 0.58 eV off on average (28% of the gap). That failed our check, as it did no better between like cases than predicting no change. On Si its +1/0 levels were on average 0.31 eV too low (28%), and its 0/−1 levels 0.13 eV too high (12%). On SiC those of a C adatom over a second-layer C, which may not be the measured centre, were 2.01 eV too high (62%). Against 46 measured levels of main-group defects in bulk crystals, placed in the middle of such stacks' channels, HSE06 gave a value for 43, and was 0.13 eV off on average (7% of the gap). That missed our marks, but beat predicting no change between like cases. Against 24 measured levels of transition metals placed likewise, HSE06 was 0.18 eV off on average (13% of the gap). That passed our check. Against 7 measured valence offsets of heterojunctions, HSE06 was 0.12 eV off on average (23% of their size). That missed our marks, but beat predicting no change between like cases. HSE06's isotropic hyperfine couplings were a median of 22% from 9 measured ones. That missed our marks, but beat predicting no change between like cases."], "members": [{"member": "in charge 0, 5.0 Å into the Al₀.₂₅Ga₀.₇₅N from interface 1, the Ga face, (0001), of GaN under Al₀.₂₅Ga₀.₇₅N; in charge −1, 4.8 Å into the Al₀.₂₅Ga₀.₇₅N from interface 1, the Ga face, (0001), of GaN under Al₀.₂₅Ga₀.₇₅N (started beside N230)", "note": "In HSE06 these two charges are never the lowest together. Its own record counts from the other face of GaN, whose edge differs by -0.11 eV in HSE06.", "HSE06": 1.86, "HISS": 2.22, "TASK": 1.29, "r²SCAN": 1.34}, {"member": "in charge 0, 5.2 Å into the Al₀.₂₅Ga₀.₇₅N from interface 2, the N face, (000-1), of GaN against Al₀.₂₅Ga₀.₇₅N; in charge −1, 5.4 Å into the Al₀.₂₅Ga₀.₇₅N from interface 2, the N face, (000-1), of GaN against Al₀.₂₅Ga₀.₇₅N (started beside N266)", "note": "In HSE06 these two charges are never the lowest together.", "HSE06": 1.87, "HISS": 2.27, "TASK": 1.35, "r²SCAN": 1.34}, {"member": "in charge 0, 0.1 Å into the Al₀.₂₅Ga₀.₇₅N from interface 2, the N face, (000-1), of GaN against Al₀.₂₅Ga₀.₇₅N; in charge −1, 0.3 Å into the Al₀.₂₅Ga₀.₇₅N from interface 2, the N face, (000-1), of GaN against Al₀.₂₅Ga₀.₇₅N (started beside N294)", "note": "In HSE06 these two charges are never the lowest together.", "HSE06": 1.9, "HISS": 2.26, "TASK": 1.34, "r²SCAN": 1.38}, {"member": "in charge 0, 0.1 Å into the Al₀.₂₅Ga₀.₇₅N from interface 2, the N face, (000-1), of GaN against Al₀.₂₅Ga₀.₇₅N; in charge −1, 0.3 Å into the Al₀.₂₅Ga₀.₇₅N from interface 2, the N face, (000-1), of GaN against Al₀.₂₅Ga₀.₇₅N (started beside N3)", "note": "In HSE06 these two charges are never the lowest together.", "HSE06": 1.9, "HISS": 2.26, "TASK": 1.34, "r²SCAN": 1.38}, {"member": "in charge 0, 2.5 Å into the GaN from interface 2, the N face, (000-1), of GaN against Al₀.₂₅Ga₀.₇₅N; in charge −1, 2.3 Å into the GaN from interface 2, the N face, (000-1), of GaN against Al₀.₂₅Ga₀.₇₅N (started beside N39)", "note": "In HSE06 these two charges are never the lowest together.", "HSE06": 2.01, "HISS": 2.39, "TASK": 1.45, "r²SCAN": 1.48}, {"member": "in charge 0, 5.3 Å into the GaN from interface 1, the Ga face, (0001), of GaN under Al₀.₂₅Ga₀.₇₅N; in charge −1, 5.5 Å into the GaN from interface 1, the Ga face, (0001), of GaN under Al₀.₂₅Ga₀.₇₅N (started beside N67)", "note": "In HSE06 these two charges are never the lowest together.", "HSE06": 2.02, "HISS": 2.42, "TASK": 1.47, "r²SCAN": 1.49}], "agreement": {"margin": 0.05, "HISS against HSE06": {"on_each_member's_sign": {"agree": 6, "disagree": 0}, "on_each_pair's_order": {"agree": 8, "disagree": 0, "too_close_to_tell": 7}, "mean_difference": 0.377, "mean_absolute_difference_as_percent_of_the_mean_size": 19.6, "mean_absolute_difference_in_changes_between_members_as_percent_of_their_mean_size": 27.9}, "TASK against HSE06": {"on_each_member's_sign": {"agree": 6, "disagree": 0}, "on_each_pair's_order": {"agree": 8, "disagree": 0, "too_close_to_tell": 7}, "mean_difference": -0.553, "mean_absolute_difference_as_percent_of_the_mean_size": 28.7, "mean_absolute_difference_in_changes_between_members_as_percent_of_their_mean_size": 23.0}, "r²SCAN against HSE06": {"on_each_member's_sign": {"agree": 6, "disagree": 0}, "on_each_pair's_order": {"agree": 8, "disagree": 0, "too_close_to_tell": 7}, "mean_difference": -0.525, "mean_absolute_difference_as_percent_of_the_mean_size": 27.2, "mean_absolute_difference_in_changes_between_members_as_percent_of_their_mean_size": 7.4}}}, {"quantity": "the formation energy of charge 0, in eV, with atoms exchanged with their elements", "methods_and_checks": ["Plane-wave PAW DFT, with waves that fade out about a cutoff of 510 eV and end at 561, the one k-point (¼, ¼, ¼) and 0.01 eV of Gaussian smearing. The meta-GGA r²SCAN and the screened hybrid HSE06 each relaxed all the atoms, at a fixed lattice. Each cell is a periodic stack of 200 to 350 atoms or so, and a charge's images are corrected for in a model of layered dielectrics. Each charge has the lowest form that a search found near that site with the charge kept at the defect. Where a level lies outside the stack's gap, one of its charges is only metastable, and may lie several eV over a form that gives its carrier to the bands. A layer's band edges are calculated apart, in the same functional on a k-mesh, and lined up by the potential at its inner atoms. They are the bulk material's, and lack a thin layer's confinement, though a monolayer's are those of the lone sheet. A crystal's have r²SCAN's shift from spin–orbit coupling, which nothing else has, and a glass's lie in the tails of its bands. Against 10 measured levels of dangling bonds at Si and SiC under SiO₂, HSE06 was 0.58 eV off on average (28% of the gap). That failed our check, as it did no better between like cases than predicting no change. On Si its +1/0 levels were on average 0.31 eV too low (28%), and its 0/−1 levels 0.13 eV too high (12%). On SiC those of a C adatom over a second-layer C, which may not be the measured centre, were 2.01 eV too high (62%). Against 46 measured levels of main-group defects in bulk crystals, placed in the middle of such stacks' channels, HSE06 gave a value for 43, and was 0.13 eV off on average (7% of the gap). That missed our marks, but beat predicting no change between like cases. Against 24 measured levels of transition metals placed likewise, HSE06 was 0.18 eV off on average (13% of the gap). That passed our check. Against 7 measured valence offsets of heterojunctions, HSE06 was 0.12 eV off on average (23% of their size). That missed our marks, but beat predicting no change between like cases. HSE06's isotropic hyperfine couplings were a median of 22% from 9 measured ones. That missed our marks, but beat predicting no change between like cases."], "members": [{"member": "5.0 Å into the Al₀.₂₅Ga₀.₇₅N from interface 1, the Ga face, (0001), of GaN under Al₀.₂₅Ga₀.₇₅N (started beside N230)", "note": "Its own record counts from the other face of GaN, whose edge differs by -0.11 eV in HSE06.", "HSE06": 2.99, "HISS": 3.11, "r²SCAN": 2.92}, {"member": "5.2 Å into the Al₀.₂₅Ga₀.₇₅N from interface 2, the N face, (000-1), of GaN against Al₀.₂₅Ga₀.₇₅N (started beside N266)", "HSE06": 3.0, "HISS": 3.11, "r²SCAN": 2.92}, {"member": "0.1 Å into the Al₀.₂₅Ga₀.₇₅N from interface 2, the N face, (000-1), of GaN against Al₀.₂₅Ga₀.₇₅N (started beside N294)", "HSE06": 2.98, "HISS": 3.1, "r²SCAN": 2.9}, {"member": "0.1 Å into the Al₀.₂₅Ga₀.₇₅N from interface 2, the N face, (000-1), of GaN against Al₀.₂₅Ga₀.₇₅N (started beside N3)", "HSE06": 2.98, "HISS": 3.1, "r²SCAN": 2.9}, {"member": "2.5 Å into the GaN from interface 2, the N face, (000-1), of GaN against Al₀.₂₅Ga₀.₇₅N (started beside N39)", "HSE06": 3.02, "HISS": 3.13, "r²SCAN": 2.93}, {"member": "5.3 Å into the GaN from interface 1, the Ga face, (0001), of GaN under Al₀.₂₅Ga₀.₇₅N (started beside N67)", "HSE06": 3.02, "HISS": 3.13, "r²SCAN": 2.93}], "agreement": {"margin": 0.05, "all methods": {"on_each_member's_sign": {"agree": 6, "disagree": 0}, "on_each_pair's_order": {"agree": 0, "disagree": 0, "too_close_to_tell": 15}}, "HISS against HSE06": {"on_each_member's_sign": {"agree": 6, "disagree": 0}, "on_each_pair's_order": {"agree": 0, "disagree": 0, "too_close_to_tell": 15}, "mean_difference": 0.115, "mean_absolute_difference_as_percent_of_the_mean_size": 3.8, "mean_absolute_difference_in_changes_between_members_as_percent_of_their_mean_size": null}, "r²SCAN against HSE06": {"on_each_member's_sign": {"agree": 6, "disagree": 0}, "on_each_pair's_order": {"agree": 0, "disagree": 0, "too_close_to_tell": 15}, "mean_difference": -0.0817, "mean_absolute_difference_as_percent_of_the_mean_size": 2.7, "mean_absolute_difference_in_changes_between_members_as_percent_of_their_mean_size": null}}}, {"quantity": "the level +1/−1, in eV over the valence edge of GaN", "methods_and_checks": ["Plane-wave PAW DFT, with waves that fade out about a cutoff of 510 eV and end at 561, the one k-point (¼, ¼, ¼) and 0.01 eV of Gaussian smearing. The meta-GGA r²SCAN and the screened hybrid HSE06 each relaxed all the atoms, at a fixed lattice. Each cell is a periodic stack of 200 to 350 atoms or so, and a charge's images are corrected for in a model of layered dielectrics. Each charge has the lowest form that a search found near that site with the charge kept at the defect. Where a level lies outside the stack's gap, one of its charges is only metastable, and may lie several eV over a form that gives its carrier to the bands. A layer's band edges are calculated apart, in the same functional on a k-mesh, and lined up by the potential at its inner atoms. They are the bulk material's, and lack a thin layer's confinement, though a monolayer's are those of the lone sheet. A crystal's have r²SCAN's shift from spin–orbit coupling, which nothing else has, and a glass's lie in the tails of its bands. Against 10 measured levels of dangling bonds at Si and SiC under SiO₂, HSE06 was 0.58 eV off on average (28% of the gap). That failed our check, as it did no better between like cases than predicting no change. On Si its +1/0 levels were on average 0.31 eV too low (28%), and its 0/−1 levels 0.13 eV too high (12%). On SiC those of a C adatom over a second-layer C, which may not be the measured centre, were 2.01 eV too high (62%). Against 46 measured levels of main-group defects in bulk crystals, placed in the middle of such stacks' channels, HSE06 gave a value for 43, and was 0.13 eV off on average (7% of the gap). That missed our marks, but beat predicting no change between like cases. Against 24 measured levels of transition metals placed likewise, HSE06 was 0.18 eV off on average (13% of the gap). That passed our check. Against 7 measured valence offsets of heterojunctions, HSE06 was 0.12 eV off on average (23% of their size). That missed our marks, but beat predicting no change between like cases. HSE06's isotropic hyperfine couplings were a median of 22% from 9 measured ones. That missed our marks, but beat predicting no change between like cases."], "members": [{"member": "in charge +1, 5.4 Å into the Al₀.₂₅Ga₀.₇₅N from interface 1, the Ga face, (0001), of GaN under Al₀.₂₅Ga₀.₇₅N; in charge −1, 4.8 Å into the Al₀.₂₅Ga₀.₇₅N from interface 1, the Ga face, (0001), of GaN under Al₀.₂₅Ga₀.₇₅N (started beside N230)", "note": "Its own record counts from the other face of GaN, whose edge differs by -0.11 eV in HSE06.", "HSE06": 2.72, "HISS": 3.17, "TASK": 2.27, "r²SCAN": 2.11}, {"member": "in charge +1, 4.9 Å into the Al₀.₂₅Ga₀.₇₅N from interface 2, the N face, (000-1), of GaN against Al₀.₂₅Ga₀.₇₅N; in charge −1, 5.4 Å into the Al₀.₂₅Ga₀.₇₅N from interface 2, the N face, (000-1), of GaN against Al₀.₂₅Ga₀.₇₅N (started beside N266)", "HSE06": 2.74, "HISS": 3.22, "TASK": 2.32, "r²SCAN": 2.14}, {"member": "in charge +1, 2.3 Å into the Al₀.₂₅Ga₀.₇₅N from interface 2, the N face, (000-1), of GaN against Al₀.₂₅Ga₀.₇₅N; in charge −1, 0.3 Å into the Al₀.₂₅Ga₀.₇₅N from interface 2, the N face, (000-1), of GaN against Al₀.₂₅Ga₀.₇₅N (started beside N294)", "HSE06": 2.76, "HISS": 3.22, "TASK": 2.31, "r²SCAN": 2.16}, {"member": "in charge +1, 0.2 Å into the GaN from interface 2, the N face, (000-1), of GaN against Al₀.₂₅Ga₀.₇₅N; in charge −1, 0.3 Å into the Al₀.₂₅Ga₀.₇₅N from interface 2, the N face, (000-1), of GaN against Al₀.₂₅Ga₀.₇₅N (started beside N3)", "HSE06": 2.77, "HISS": 3.23, "TASK": 2.33, "r²SCAN": 2.17}, {"member": "in charge +1, 2.8 Å into the GaN from interface 2, the N face, (000-1), of GaN against Al₀.₂₅Ga₀.₇₅N; in charge −1, 2.3 Å into the GaN from interface 2, the N face, (000-1), of GaN against Al₀.₂₅Ga₀.₇₅N (started beside N39)", "HSE06": 2.87, "HISS": 3.34, "TASK": 2.42, "r²SCAN": 2.25}, {"member": "in charge +1, 5.4 Å into the GaN from interface 2, the N face, (000-1), of GaN against Al₀.₂₅Ga₀.₇₅N; in charge −1, 5.5 Å into the GaN from interface 1, the Ga face, (0001), of GaN under Al₀.₂₅Ga₀.₇₅N (started beside N67)", "HSE06": 2.87, "HISS": 3.35, "TASK": 2.44, "r²SCAN": 2.26}], "agreement": {"margin": 0.05, "HISS against HSE06": {"on_each_member's_sign": {"agree": 6, "disagree": 0}, "on_each_pair's_order": {"agree": 8, "disagree": 0, "too_close_to_tell": 7}, "mean_difference": 0.467, "mean_absolute_difference_as_percent_of_the_mean_size": 16.7, "mean_absolute_difference_in_changes_between_members_as_percent_of_their_mean_size": 19.1}, "TASK against HSE06": {"on_each_member's_sign": {"agree": 6, "disagree": 0}, "on_each_pair's_order": {"agree": 8, "disagree": 0, "too_close_to_tell": 7}, "mean_difference": -0.44, "mean_absolute_difference_as_percent_of_the_mean_size": 15.8, "mean_absolute_difference_in_changes_between_members_as_percent_of_their_mean_size": 19.1}, "r²SCAN against HSE06": {"on_each_member's_sign": {"agree": 6, "disagree": 0}, "on_each_pair's_order": {"agree": 8, "disagree": 0, "too_close_to_tell": 7}, "mean_difference": -0.607, "mean_absolute_difference_as_percent_of_the_mean_size": 21.8, "mean_absolute_difference_in_changes_between_members_as_percent_of_their_mean_size": 12.2}}}, {"quantity": "the level +1/0, in eV over the valence edge of GaN", "methods_and_checks": ["Plane-wave PAW DFT, with waves that fade out about a cutoff of 510 eV and end at 561, the one k-point (¼, ¼, ¼) and 0.01 eV of Gaussian smearing. The meta-GGA r²SCAN and the screened hybrid HSE06 each relaxed all the atoms, at a fixed lattice. Each cell is a periodic stack of 200 to 350 atoms or so, and a charge's images are corrected for in a model of layered dielectrics. Each charge has the lowest form that a search found near that site with the charge kept at the defect. Where a level lies outside the stack's gap, one of its charges is only metastable, and may lie several eV over a form that gives its carrier to the bands. A layer's band edges are calculated apart, in the same functional on a k-mesh, and lined up by the potential at its inner atoms. They are the bulk material's, and lack a thin layer's confinement, though a monolayer's are those of the lone sheet. A crystal's have r²SCAN's shift from spin–orbit coupling, which nothing else has, and a glass's lie in the tails of its bands. Against 10 measured levels of dangling bonds at Si and SiC under SiO₂, HSE06 was 0.58 eV off on average (28% of the gap). That failed our check, as it did no better between like cases than predicting no change. On Si its +1/0 levels were on average 0.31 eV too low (28%), and its 0/−1 levels 0.13 eV too high (12%). On SiC those of a C adatom over a second-layer C, which may not be the measured centre, were 2.01 eV too high (62%). Against 46 measured levels of main-group defects in bulk crystals, placed in the middle of such stacks' channels, HSE06 gave a value for 43, and was 0.13 eV off on average (7% of the gap). That missed our marks, but beat predicting no change between like cases. Against 24 measured levels of transition metals placed likewise, HSE06 was 0.18 eV off on average (13% of the gap). That passed our check. Against 7 measured valence offsets of heterojunctions, HSE06 was 0.12 eV off on average (23% of their size). That missed our marks, but beat predicting no change between like cases. HSE06's isotropic hyperfine couplings were a median of 22% from 9 measured ones. That missed our marks, but beat predicting no change between like cases."], "members": [{"member": "in charge +1, 5.4 Å into the Al₀.₂₅Ga₀.₇₅N from interface 1, the Ga face, (0001), of GaN under Al₀.₂₅Ga₀.₇₅N; in charge 0, 5.0 Å into the Al₀.₂₅Ga₀.₇₅N from interface 1, the Ga face, (0001), of GaN under Al₀.₂₅Ga₀.₇₅N (started beside N230)", "note": "In HSE06 these two charges are never the lowest together. Its own record counts from the other face of GaN, whose edge differs by -0.11 eV in HSE06.", "HSE06": 3.57, "HISS": 4.13, "TASK": 3.25, "r²SCAN": 2.89}, {"member": "in charge +1, 4.9 Å into the Al₀.₂₅Ga₀.₇₅N from interface 2, the N face, (000-1), of GaN against Al₀.₂₅Ga₀.₇₅N; in charge 0, 5.2 Å into the Al₀.₂₅Ga₀.₇₅N from interface 2, the N face, (000-1), of GaN against Al₀.₂₅Ga₀.₇₅N (started beside N266)", "note": "In HSE06 these two charges are never the lowest together.", "HSE06": 3.61, "HISS": 4.18, "TASK": 3.29, "r²SCAN": 2.93}, {"member": "in charge +1, 2.3 Å into the Al₀.₂₅Ga₀.₇₅N from interface 2, the N face, (000-1), of GaN against Al₀.₂₅Ga₀.₇₅N; in charge 0, 0.1 Å into the Al₀.₂₅Ga₀.₇₅N from interface 2, the N face, (000-1), of GaN against Al₀.₂₅Ga₀.₇₅N (started beside N294)", "note": "In HSE06 these two charges are never the lowest together.", "HSE06": 3.61, "HISS": 4.17, "TASK": 3.29, "r²SCAN": 2.93}, {"member": "in charge +1, 0.2 Å into the GaN from interface 2, the N face, (000-1), of GaN against Al₀.₂₅Ga₀.₇₅N; in charge 0, 0.1 Å into the Al₀.₂₅Ga₀.₇₅N from interface 2, the N face, (000-1), of GaN against Al₀.₂₅Ga₀.₇₅N (started beside N3)", "note": "In HSE06 these two charges are never the lowest together.", "HSE06": 3.64, "HISS": 4.2, "TASK": 3.32, "r²SCAN": 2.95}, {"member": "in charge +1, 2.8 Å into the GaN from interface 2, the N face, (000-1), of GaN against Al₀.₂₅Ga₀.₇₅N; in charge 0, 2.5 Å into the GaN from interface 2, the N face, (000-1), of GaN against Al₀.₂₅Ga₀.₇₅N (started beside N39)", "note": "In HSE06 these two charges are never the lowest together.", "HSE06": 3.72, "HISS": 4.29, "TASK": 3.38, "r²SCAN": 3.02}, {"member": "in charge +1, 5.4 Å into the GaN from interface 2, the N face, (000-1), of GaN against Al₀.₂₅Ga₀.₇₅N; in charge 0, 5.3 Å into the GaN from interface 1, the Ga face, (0001), of GaN under Al₀.₂₅Ga₀.₇₅N (started beside N67)", "note": "In HSE06 these two charges are never the lowest together.", "HSE06": 3.72, "HISS": 4.29, "TASK": 3.41, "r²SCAN": 3.03}], "agreement": {"margin": 0.05, "HISS against HSE06": {"on_each_member's_sign": {"agree": 6, "disagree": 0}, "on_each_pair's_order": {"agree": 9, "disagree": 0, "too_close_to_tell": 6}, "mean_difference": 0.565, "mean_absolute_difference_as_percent_of_the_mean_size": 15.5, "mean_absolute_difference_in_changes_between_members_as_percent_of_their_mean_size": 8.1}, "TASK against HSE06": {"on_each_member's_sign": {"agree": 6, "disagree": 0}, "on_each_pair's_order": {"agree": 9, "disagree": 0, "too_close_to_tell": 6}, "mean_difference": -0.322, "mean_absolute_difference_as_percent_of_the_mean_size": 8.8, "mean_absolute_difference_in_changes_between_members_as_percent_of_their_mean_size": 13.5}, "r²SCAN against HSE06": {"on_each_member's_sign": {"agree": 6, "disagree": 0}, "on_each_pair's_order": {"agree": 9, "disagree": 0, "too_close_to_tell": 6}, "mean_difference": -0.687, "mean_absolute_difference_as_percent_of_the_mean_size": 18.8, "mean_absolute_difference_in_changes_between_members_as_percent_of_their_mean_size": 12.6}}}, {"quantity": "the formation energy of charge +1, in eV, with atoms exchanged with their elements and the Fermi level at the valence edge of GaN", "methods_and_checks": ["Plane-wave PAW DFT, with waves that fade out about a cutoff of 510 eV and end at 561, the one k-point (¼, ¼, ¼) and 0.01 eV of Gaussian smearing. The meta-GGA r²SCAN and the screened hybrid HSE06 each relaxed all the atoms, at a fixed lattice. Each cell is a periodic stack of 200 to 350 atoms or so, and a charge's images are corrected for in a model of layered dielectrics. Each charge has the lowest form that a search found near that site with the charge kept at the defect. Where a level lies outside the stack's gap, one of its charges is only metastable, and may lie several eV over a form that gives its carrier to the bands. A layer's band edges are calculated apart, in the same functional on a k-mesh, and lined up by the potential at its inner atoms. They are the bulk material's, and lack a thin layer's confinement, though a monolayer's are those of the lone sheet. A crystal's have r²SCAN's shift from spin–orbit coupling, which nothing else has, and a glass's lie in the tails of its bands. Against 10 measured levels of dangling bonds at Si and SiC under SiO₂, HSE06 was 0.58 eV off on average (28% of the gap). That failed our check, as it did no better between like cases than predicting no change. On Si its +1/0 levels were on average 0.31 eV too low (28%), and its 0/−1 levels 0.13 eV too high (12%). On SiC those of a C adatom over a second-layer C, which may not be the measured centre, were 2.01 eV too high (62%). Against 46 measured levels of main-group defects in bulk crystals, placed in the middle of such stacks' channels, HSE06 gave a value for 43, and was 0.13 eV off on average (7% of the gap). That missed our marks, but beat predicting no change between like cases. Against 24 measured levels of transition metals placed likewise, HSE06 was 0.18 eV off on average (13% of the gap). That passed our check. Against 7 measured valence offsets of heterojunctions, HSE06 was 0.12 eV off on average (23% of their size). That missed our marks, but beat predicting no change between like cases. HSE06's isotropic hyperfine couplings were a median of 22% from 9 measured ones. That missed our marks, but beat predicting no change between like cases."], "members": [{"member": "5.4 Å into the Al₀.₂₅Ga₀.₇₅N from interface 1, the Ga face, (0001), of GaN under Al₀.₂₅Ga₀.₇₅N (started beside N230)", "note": "Its own record counts from the other face of GaN, whose edge differs by -0.11 eV in HSE06.", "HSE06": -0.58, "HISS": -1.02, "r²SCAN": 0.03}, {"member": "4.9 Å into the Al₀.₂₅Ga₀.₇₅N from interface 2, the N face, (000-1), of GaN against Al₀.₂₅Ga₀.₇₅N (started beside N266)", "HSE06": -0.61, "HISS": -1.06, "r²SCAN": -0.01}, {"member": "2.3 Å into the Al₀.₂₅Ga₀.₇₅N from interface 2, the N face, (000-1), of GaN against Al₀.₂₅Ga₀.₇₅N (started beside N294)", "HSE06": -0.63, "HISS": -1.08, "r²SCAN": -0.03}, {"member": "0.2 Å into the GaN from interface 2, the N face, (000-1), of GaN against Al₀.₂₅Ga₀.₇₅N (started beside N3)", "HSE06": -0.66, "HISS": -1.1, "r²SCAN": -0.05}, {"member": "2.8 Å into the GaN from interface 2, the N face, (000-1), of GaN against Al₀.₂₅Ga₀.₇₅N (started beside N39)", "HSE06": -0.71, "HISS": -1.16, "r²SCAN": -0.09}, {"member": "5.4 Å into the GaN from interface 2, the N face, (000-1), of GaN against Al₀.₂₅Ga₀.₇₅N (started beside N67)", "HSE06": -0.71, "HISS": -1.16, "r²SCAN": -0.1}], "agreement": {"margin": 0.05, "all methods": {"on_each_member's_sign": {"agree": 2, "disagree": 0, "too_close_to_tell": 4}, "on_each_pair's_order": {"agree": 7, "disagree": 0, "too_close_to_tell": 8}}, "HISS against HSE06": {"on_each_member's_sign": {"agree": 6, "disagree": 0}, "on_each_pair's_order": {"agree": 7, "disagree": 0, "too_close_to_tell": 8}, "mean_difference": -0.447, "mean_absolute_difference_as_percent_of_the_mean_size": 68.7, "mean_absolute_difference_in_changes_between_members_as_percent_of_their_mean_size": 8.2}, "r²SCAN against HSE06": {"on_each_member's_sign": {"agree": 2, "disagree": 0, "too_close_to_tell": 4}, "on_each_pair's_order": {"agree": 7, "disagree": 0, "too_close_to_tell": 8}, "mean_difference": 0.608, "mean_absolute_difference_as_percent_of_the_mean_size": 93.6, "mean_absolute_difference_in_changes_between_members_as_percent_of_their_mean_size": 13.3}}}]}